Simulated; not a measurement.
{"formula": "Ba8RhPd3", "space_group": "C222", "property": "Bader charges", "method": {"name": "r²SCAN, with Bader's analysis of the density", "program": "our DFT code", "known_error": "In our tests on over 100 crystals, our DFT code's and VASP's mean charges of an element differed by 0.01 e in the median, and by about 0.3 e at most, in perchlorates, where our DFT code's match a calculation with all the electrons."}, "notes": ["Sites are numbered by element in the order of the structure's list, and are given only where an element's atoms differ by 0.05 e or more.", "A Bader charge is not an oxidation state: in a salt it's usually smaller, and in an alloy it also counts how the atoms share the space.", "Our own script averages the atoms' charges, and gives any maximum of the density on a bond between two like atoms of a non-metal or metalloid to those atoms.", "Electrons between the atoms, as in an electride, count as an atom's unless the density has a maximum there."], "values": {"mean_charges_e": {"Ba": 0.85, "Rh": -1.77, "Pd": -1.59}, "charges_of_unlike_sites_e": {"Pd1": -1.53, "Pd2": -1.63}, "mean_basin_volumes_Å3": {"Ba": 44.9, "Rh": 40.3, "Pd": 44.5}, "electrons_outside_the_atoms_per_formula_unit": 0.25}, "structure": {"cell": {"a": 9.065, "b": 13.147, "c": 9.091}, "sites": [["Ba", "4g", 0, 0.2324, 0], ["Ba", "4h", 0, 0.2419, 0.5], ["Ba", "8l", 0.234, 0.01, 0.2418], ["Rh", "2a", 0, 0, 0], ["Pd", "2d", 0, 0, 0.5], ["Pd", "4k", 0.25, 0.25, 0.2528]], "relaxed_in": "r²SCAN", "starting_structure": "a calculated one from the Alexandria database"}, "ground_state": {"method": "r²SCAN", "program": "our DFT code", "energy_above_hull_meV_per_atom": 10, "magnetic_order": "none"}, "notes_on_the_results": {"notes": ["The density has maxima away from the nuclei, whose 0.25 electrons per formula unit belong to no atom."]}, "run_times": {"this_property": ["Our DFT code, r²SCAN single point with Bader charges (12 atoms, 192 k-points): 29 s on 16 vCPUs (AMD EPYC)."]}}